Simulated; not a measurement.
{"formula": "BaZnZr2N4", "space_group": "Cmcm", "property": "refractive index and optical absorption", "method": {"name": "r²SCAN by independent particles, moved to HSE06's gap, without excitons, local fields, phonons or spin–orbit coupling", "program": "dft", "known_error": "In our tests on 54 crystals with direct gaps over 1.2 eV, it missed the refractive index measured below the gap by 3% on average, while Abbe numbers were about a quarter too high, and absorption near the edge was often only half the measured."}, "notes": ["The onsets share the error of HSE06's gap. In our tests on 150 semiconductors to which it gave 1 to 4 eV, HSE06 missed the measured gap by 0.3 eV on average, and was up to about 1 eV too narrow in ionic ones.", "Coordinates of k are in the reciprocal axes of the conventional cell."], "caution": "Some of these results are doubtful; see the notes after them.", "structure": {"cell": {"a": 3.38, "b": 11.412, "c": 11.536}, "sites": [["Ba", "4c", 0, 0.0986, 0.25], ["Zn", "4c", 0, 0.83, 0.25], ["Zr", "8f", 0, 0.3644, 0.0499], ["N", "4a", 0, 0, 0], ["N", "4c", 0, 0.4189, 0.25], ["N", "8f", 0, 0.2556, 0.5994]], "relaxed_in": "r²SCAN", "starting_structure": "a calculated one from the Alexandria database"}, "values": {"refractive_index_at_long_wavelengths": 2.79, "electronic_permittivity": 7.78, "refractive_index_at_589_nm": 3.14, "refractive_index_at_589_nm_by_polarisation": {"along a": 3.38, "along b": 3.1, "along c": 2.93}, "birefringence_at_long_wavelengths": 0.143, "birefringence_at_589_nm": 0.446, "abbe_number": null, "onset_of_direct_absorption_at_1_per_μm_eV": 1.95, "onset_above_band_gap_eV": 0.46, "onset_of_direct_absorption_at_10_per_μm_eV": 2.87, "direct_absorption_at_589_nm_per_μm": 1.4, "efficiency_of_an_ideal_solar_cell_0.5_μm_thick_by_direct_absorption_percent": 19.6}, "ground_state": {"method": "r²SCAN", "program": "dft", "energy_above_hull_meV_per_atom": 0, "magnetic_order": "none"}, "notes_on_the_results": {"notes": ["Every transition is moved up by 0.61 eV, which makes the least direct gap 1.60 eV, as in HSE06. The band gap in HSE06 is 1.49 eV, and without phonons nothing is absorbed between the two.", "The transition across r²SCAN's least direct gap, at a point near k = (0, 1, 0.22), is weak: its Kane energy 2|p|²/m is 0.03 eV, as a mean over polarisations (0.00 along a, 0.09 along b and 0.00 along c). The first transition at that point whose mean Kane energy is 1 eV or more lies 1.21 eV higher.", "Direct absorption that is under 1 per μm, but can still matter in a thick piece, begins at the least direct gap of 1.60 eV.", "Some polarisation reaches 1 per μm at 1.75 eV, and at 2.32 eV all of them do, a spread of 0.56 eV. By axis, it is first reached at 1.90 eV along a, 1.75 eV along b and 2.32 eV along c.", "Up to 9 eV, the mean ε₂, smoothed by 0.1 eV, has peaks of 10 at 4.5 eV and 9.6 at 7.5 eV.", "Light of 589 nm lies above the direct gap, so the index there is the real part of a complex one, which we haven't tested and which can change fast with the wavelength. The mean index rises by 0.0955 from 656 to 486 nm, for an Abbe number of 22.5, which doesn't count, since the crystal absorbs at or near those wavelengths.", "Sunlight (AM1.5G) offers 29.3 mA/cm² above the band gap of 1.49 eV, of which a film 500 nm thick on a mirror, with no reflection at its front, absorbs 18.0 by direct transitions. With only the radiative loss of a perfect absorber with that gap, a film's efficiency would be 19.6%.", "The remaining notes are on the crystal's structure and ground state.", "At its size, the gap in r²SCAN is typically 20 to 40% too narrow, by our tests, and can be under half the real one."]}, "run_times": {"this_property": ["HSE06 single point with band energies (16 atoms, 96 k-points, bands at 2 k-points): 30 s on 16 vCPUs (AMD EPYC).", "r²SCAN single point with independent-particle optics (16 atoms, 225 k-points, 145 bands, k·p interpolation between the k-points): 99 s on 4 vCPUs (AMD EPYC).", "r²SCAN single point with independent-particle optics (16 atoms, 225 k-points, 1 k-point for the optics, 51 empty bands): 46 s on 4 vCPUs (AMD EPYC).", "Together these used 18 vCPU-minutes."]}}